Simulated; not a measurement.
{"formula": "YFeO3", "space_group": "P6_3/mmc", "property": "orbital make-up of the electronic states", "method": {"name": "r²SCAN+U (U = 2.5 eV on Fe), with Löwdin's projections of the states", "program": "our DFT code", "known_error": "In our tests on eleven compounds of Cr to Ni, VASP's U, which acts on other orbitals than our DFT code's, gave the d states 1 to 9 points more of the valence edge, in one made the lowest empty state another band's, and moved the d states' centre up by up to 0.4 eV and the anion's p down by up to 0.6 in the five where those were compared, while another choice of orbitals often changes a share by 10 to 60% of itself."}, "notes": ["Our DFT code projects the states on free atoms' orbitals, made orthogonal by Löwdin's method, and our own script averages over energy, so counts and shares are approximate.", "A shell's centre is the mean energy of the middle 80% of its filled states, over all its element's atoms, and its marks are the means around their 10% and 90% points. Its count includes its share of the bonds, so a formally empty shell has one too.", "What a shell has below the lowest energy that is counted, as in the 2s bands of N, O and F, is left out, so its count can be short.", "Energies are from the valence-band top, and states are counted down to −12 eV. A shell may have gaps between its marks, so its centre is a mean and needn't be a level. Weight in a distant band can pull a mark far out, and the centre too.", "The U lowers the filled states of the shell that it acts on and raises the empty ones, so these figures depend on its size.", "The shares of the highest filled and the lowest empty state are means over any states that are degenerate with them. Those within 0.3 eV can differ, since a flatter band nearby can outweigh that state.", "The rest of the states lies in shells that aren't named, such as most elements' outer s, or in no orbital, as between the atoms. Most metals' empty p shells aren't projected on, so their neighbours' counts and shares take in part of that weight.", "The d shell of Y is wide enough to take in part of the neighbours' states, so its weight in the filled states can be too high.", "The remaining notes are on the crystal's structure and ground state.", "In our tests on oxides, the gap in r²SCAN with a U missed measured ones by 0.5 eV on average, and was about as often too wide as too narrow.", "r²SCAN+U can choose the wrong magnetic order, or give one to a crystal that really has none."], "caution": "The crystal's structure or ground state is in some doubt; see the notes after the results.", "values": {"filled_shells": {"Y 4d": {"electrons_per_atom": 1.2, "centre_eV": -3.13, "lower_mark_eV": -4.8, "upper_mark_eV": -1.5}, "Fe 3d": {"electrons_per_atom": 5.7, "centre_eV": -5.84, "lower_mark_eV": -6.8, "upper_mark_eV": -2.1}, "O 2p": {"electrons_per_atom": 5.1, "centre_eV": -2.59, "lower_mark_eV": -4.8, "upper_mark_eV": -0.9}}, "shares_within_0.3_eV_of_the_valence_band_top_percent": {"O 2p": 70, "Fe 3d": 23, "Y 4d": 3, "the rest": 4}, "shares_within_0.3_eV_of_the_conduction_band_bottom_percent": {"Fe 3d": 86, "O 2p": 10, "Y 4d": 1, "the rest": 3}, "shares_of_the_highest_filled_state_percent": {"O 2p": 69, "Fe 3d": 25, "Y 4d": 3, "the rest": 4}, "shares_of_the_lowest_empty_state_percent": {"Fe 3d": 89, "O 2p": 7, "Y 4d": 1, "the rest": 4}}, "structure": {"cell": {"a": 3.526, "c": 11.719}, "sites": [["Y", "2a", 0, 0, 0], ["Fe", "2c", "1/3", "2/3", 0.25], ["O", "2b", 0, 0, 0.25], ["O", "4f", "1/3", "2/3", 0.0856]], "relaxed_in": "r²SCAN+U (U = 2.5 eV on Fe)", "starting_structure": "a calculated one from the Materials Cloud three-dimensional crystals database, as copied in the data set Massive Atomic Diversity"}, "ground_state": {"method": "r²SCAN+U", "program": "our DFT code", "energy_above_hull_meV_per_atom": 43, "magnetic_order": "antiferromagnetic"}, "notes_on_the_results": {"notes": ["The remaining notes are on the crystal's structure and ground state.", "The crystal lies 43 meV per atom above another structure of this formula, a measured one (COD 2101386) in space group Pnma.", "A non-collinear magnetic order, of which none was calculated, is likely to be lower.", "In its magnetic order, a distortion shifts atoms by up to 0.03 Å, which is averaged out in the structure that is given."]}, "run_times": {"this_property": ["Our DFT code, r²SCAN+U single point with density of states (20 atoms, 84 k-points, 720-point k-mesh for the density of states, spin-polarised): 52 s on 16 vCPUs (AMD EPYC)."]}}